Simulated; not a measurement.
{"formula": "GaSiAsS", "space_group": "P3m1", "property": "dielectric response", "method": {"name": "r²SCAN perturbation theory for the field, and r²SCAN+rVV10 finite displacements for the vibrations, at 0 K", "program": "dft", "known_error": "In our tests against measurements, in r²SCAN, electronic permittivities of main-group and closed-shell compounds were typically 4% too high (65 crystals), and static ones under 20 were 4% off (85, mostly measured at room temperature)."}, "notes": ["In our tests on crystals that have gaps under 1.5 eV and no Pb or Bi, the electronic permittivity was up to 40% off.", "The indices and the reflectance, at normal incidence, hold well below the gap and above the vibrations, and the polarisability is by Clausius and Mossotti's relation. A single permittivity is a mean over directions, and the single index and the reflectance follow from the mean electronic permittivity. The principal indices are listed lowest first, and the birefringence is their spread.", "Tensors have x along a and y in the plane of a and b, and a Born tensor is that of the atom at its site's listed position, with a row for each direction of the field.", "The listed frequencies are harmonic, at Γ and transverse, with each degenerate set given once. Stability away from Γ wasn't calculated.", "The static permittivity is for a cell that keeps its shape, so it leaves out any part from a piezoelectric strain.", "The remaining notes are on the crystal's structure and ground state.", "The gap in r²SCAN+rVV10 is typically 20 to 30% too narrow, by our tests."], "values": {"static_permittivity": 9.09, "electronic_permittivity": 7.58, "ionic_permittivity": 1.52, "refractive_index": 2.75, "principal_refractive_indices": [2.397, 2.915, 2.915], "birefringence": 0.517, "reflectance_below_the_gap": 0.218, "electronic_polarisability_Å3_per_formula_unit": 14.7, "static_permittivity_tensor": [[10.6, 0, 0], [0, 10.6, 0], [0, 0, 6.04]], "electronic_permittivity_tensor": [[8.49, 0, 0], [0, 8.49, 0], [0, 0, 5.75]], "born_charges_e": [{"site": "Ga", "mean": 2.0, "tensor": [[2.41, 0, 0], [0, 2.41, 0], [0, 0, 1.17]]}, {"site": "Si", "mean": 0.9, "tensor": [[1.29, 0, 0], [0, 1.29, 0], [0, 0, 0.12]]}, {"site": "As", "mean": -0.9, "tensor": [[-1.24, 0, 0], [0, -1.24, 0], [0, 0, -0.24]]}, {"site": "S", "mean": -1.99, "tensor": [[-2.46, 0, 0], [0, -2.46, 0], [0, 0, -1.05]]}], "infrared_active_frequencies_cm-1": [76, 171, 285, 319, 388, 459], "permittivity_that_each_adds": [0.02, 0.0, 1.17, 0.1, 0.22, 0.0], "other_optical_frequencies_cm-1": [], "highest_polar_longitudinal_frequency_cm-1": 459}, "structure": {"cell": {"a": 3.645, "c": 7.796}, "sites": [["Ga", "1a", 0, 0, 0], ["Si", "1a", 0, 0, 0.306], ["As", "1b", "1/3", "2/3", 0.4453], ["S", "1c", "2/3", "1/3", 0.8679]], "relaxed_in": "r²SCAN+rVV10", "starting_structure": "a calculated one from the Alexandria database"}, "ground_state": {"method": "r²SCAN+rVV10", "program": "dft", "energy_above_hull_meV_per_atom": 82, "magnetic_order": "none"}, "notes_on_the_results": {"notes": ["Of the 1.52 that the ions add to the mean permittivity, 1.17 comes from the vibration at 285 cm⁻¹ (kinetic energy 70% S and 29% Ga) and 0.22 from that at 388 cm⁻¹ (74% Si and 26% As). The polar vibrations' mean frequency, weighted by what each adds and taken over inverse squares, is 297 cm⁻¹. That leaves out those under 285 cm⁻¹, which together add only 0.02.", "The lowest optical vibration's kinetic energy is 38% As, 37% Ga, 14% S and 12% Si, and the highest one's 81% Si and 10% As."]}, "run_times": {"this_property": ["r²SCAN+rVV10 finite-difference Γ-point phonons with their ground state (4 atoms, 243 k-points): 23 s on 16 vCPUs (Intel Xeon).", "r²SCAN DFPT permittivity and Born charges with their ground state (4 atoms, 243 k-points, further k-points of its own for the field's response): 64 s on 4 vCPUs (Intel Xeon).", "Together these used 10 vCPU-minutes."]}}